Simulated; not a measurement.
{"formula": "Ba3PdPt", "space_group": "C2/m", "property": "optical response and colour of a metal", "method": {"name": "r²SCAN", "program": "dft", "known_error": "In our tests on 21 metals, its reflectance near 633 nm missed the measured one by 4 percentage points in the median, but by 19 to 28 in copper, TiN and AuAl₂, and in an earlier test by 38 in VN."}, "notes": ["The spectrum is that of independent particles, without local fields or spin–orbit coupling. The free electrons' damping isn't calculated, but taken as 0.1 eV. The transitions between bands are smeared by 0.1 eV, and their lifetimes, which would smooth peaks and dips, are left out.", "A reflectance is a flat surface's at normal incidence, and the colour is that of its mirror reflection in daylight. They and ε are means over polarisations. The film is free-standing and has that mean ε, and the sunlight is AM1.5G. The sphere is far smaller than the wavelength, and a value for a range is a mean over photon energy.", "The lowest plasmon is taken as the first energy at which ε₁ rises through zero with an ε₂ under 2, or under 5 if that zero is sharp. The strongest peak of energy loss can lie far higher."], "values": {"unscreened_plasma_energy_of_free_electrons_eV": 1.94, "least_unscreened_plasma_energy_over_polarisations_eV": 1.63, "polarisation_of_plasmon_and_onset": "in the direction in which the crystal conducts best", "lowest_plasmon_eV": 6.36, "interband_onset_eV": null, "reflectance_percent": {"450 nm": 34, "550 nm": 37, "633 nm": 37, "650 nm": 38}, "permittivity_at_633_nm": {"ε1": 1.9, "ε2": 9.3}, "interband_ε2": {"0.5 eV": 34, "0.75 eV": 22, "1 eV": 19, "1.25 eV": 14, "1.5 eV": 11, "2 eV": 9.1, "3 eV": 6.6, "5 eV": 4.0}, "colour_CIELAB": {"L*": 67, "a*": -2, "b*": 3, "C*": 3}, "sunlight_absorbed_by_an_opaque_piece_percent": 57, "daylight_through_a_10_nm_film_percent": 44, "width_of_hyperbolic_range_eV": 0.0, "absorption_of_a_small_sphere_in_water_um2_per_um3": {"400 to 700 nm": 24, "700 to 1350 nm": 11}, "mean_interband_ε2_from_800_to_2500_nm": 19}, "structure": {"cell": {"a": 15.154, "b": 4.461, "c": 11.74, "beta": 102.19}, "sites": [["Ba", "4i", 0.114, 0, 0.2378], ["Ba", "4i", 0.1285, 0, 0.5887], ["Ba", "4i", 0.361, 0, 0.0983], ["Pd", "4i", 0.4843, 0, 0.6134], ["Pt", "4i", 0.2603, 0, 0.8324]], "relaxed_in": "r²SCAN", "starting_structure": "a calculated one from the Alexandria database"}, "ground_state": {"method": "r²SCAN", "program": "dft", "energy_above_hull_meV_per_atom": 42, "magnetic_order": "none"}, "notes_on_the_results": {"notes": ["The free electrons' plasma energy is 1.94 eV (2.1 at 8° from c, 2.1 along b and 1.6 nearly perpendicular to the bc plane). The plasmon is given for light polarised in the direction in which the crystal conducts best. That polarisation's ε₁ first rises through zero at 1.53 eV, but with an ε₂ of 10 that is too damped to count as a plasmon. The lowest zero that is sharp, or has little loss, is the plasmon at 6.36 eV.", "For light polarised in the direction in which the crystal conducts best, the ε₂ of the transitions between bands is already over 1 at 0.3 eV, the lowest energy that is looked at, so no onset is given. A clear window, in which it stays under 1 just above the plasmon, is looked for only where the plasmon lies under 5 eV.", "At 633 nm, depending on the polarisation, the reflectance runs from 34 to 42%, a contrast of 8 points.", "The absorption of a small sphere of it in water has no strong, clear peak between 0.5 and 5 eV, but rises to 119 μm² per μm³ by 5 eV. The sphere's plasmon needs ε₁ near −3.5 and a small ε₂.", "From 0.62 eV to 1.76 eV, ε₁ is negative for one polarisation and positive for another, and that is the widest of several such stretches. But to count as hyperbolic it has to be larger in size than ε₂ in both, and no such range is 0.05 eV wide. Within that stretch it comes nearest at 0.87 eV, where ε is −4.4 + 22i along c and 4.2 + 20i perpendicular to the bc plane."]}, "run_times": {"this_property": ["r²SCAN single point with independent-particle optics (10 atoms, 180 k-points, 90-point k-mesh for the optics, 219 bands, k·p interpolation between the k-points): 2.0 min on 16 vCPUs (AMD EPYC)."]}}